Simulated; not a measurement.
{"formula": "Y3Cu4Ge2", "space_group": "P-62m", "property": "orbital make-up of the electronic states", "method": {"name": "r²SCAN, with Löwdin's projections of the states", "program": "our DFT code", "known_error": "In our tests on 61 crystals, our DFT code and VASP agreed within 0.05 eV on a centre and 1 point on a share nine times in ten, but another choice of orbitals often changes a share by 10 to 60% of itself, and typically moves a centre by 0.1 eV, or by 0.3 for an early metal's d and 0.7 for a metal's p."}, "notes": ["Our DFT code projects the states on free atoms' orbitals, made orthogonal by Löwdin's method, and our own script averages over energy, so counts and shares are approximate.", "A shell's centre is the mean energy of the middle 80% of its filled states, over all its element's atoms, and its marks are the means around their 10% and 90% points. Its count includes its share of the bonds, so a formally empty shell has one too.", "Energies are from the Fermi level, and states are counted down to −12 eV, or −17 for Y 4d, Ge 4s and Ge 4p. A shell may have gaps between its marks, so its centre is a mean and needn't be a level. Weight in a distant band can pull a mark far out, and the centre too.", "Densities of states are of both spins, and are converged to about 5%, except beside narrow peaks and in dips. Those at the Fermi level are averaged over about 0.1 eV, so beside a steep edge they take in its tail.", "The rest of the states lies in shells that aren't named, such as most elements' outer s, or in no orbital, as between the atoms. Most metals' empty p shells aren't projected on, so their neighbours' counts and shares take in part of that weight.", "The d shell of Y is wide enough to take in part of the neighbours' states, so its weight in the filled states and at the Fermi level can be too high."], "structure": {"cell": {"a": 6.81, "c": 4.102}, "sites": [["Y", "3f", 0.4066, 0, 0], ["Cu", "1a", 0, 0, 0], ["Cu", "3g", 0.7692, 0, 0.5], ["Ge", "2d", "1/3", "2/3", 0.5]], "relaxed_in": "r²SCAN", "starting_structure": "a calculated one from the Alexandria database"}, "values": {"filled_shells": {"Y 4d": {"electrons_per_atom": 2.2, "centre_eV": -2.23, "lower_mark_eV": -6.4, "upper_mark_eV": -0.3}, "Cu 3d": {"electrons_per_atom": 9.7, "centre_eV": -2.89, "lower_mark_eV": -3.7, "upper_mark_eV": -2.0}, "Ge 4s": {"electrons_per_atom": 1.4, "centre_eV": -8.54, "lower_mark_eV": -9.3, "upper_mark_eV": -5.2}, "Ge 4p": {"electrons_per_atom": 3.3, "centre_eV": -2.24, "lower_mark_eV": -4.3, "upper_mark_eV": -0.6}}, "states_at_the_fermi_level_per_eV_per_atom": 0.47, "mean_states_per_eV_per_atom_in_ranges_from_the_fermi_level": {"−1.5 to 0 eV": 0.61, "−0.3 to 0 eV": 0.59, "0 to 0.3 eV": 0.41, "0 to 1.5 eV": 0.33}, "shares_at_the_fermi_level_percent": {"Y 4d": 49, "Ge 4p": 14, "Cu 3d": 13, "Ge 4s": 1, "the rest": 24}, "states_at_the_fermi_level_per_eV_per_atom_of_its_element": {"Y 4d": 0.69, "Cu 3d": 0.13, "Ge 4s": 0.011, "Ge 4p": 0.29}}, "ground_state": {"method": "r²SCAN", "program": "our DFT code", "energy_above_hull_meV_per_atom": 56, "magnetic_order": "none"}, "notes_on_the_results": {"notes": ["Within 1.5 eV of the Fermi level the density of states, per eV and atom and averaged over about 0.1 eV, is highest (0.77) at −1.15 eV. Within 1.5 eV of the Fermi level it is lowest (0.29) at +0.95 eV."]}, "run_times": {"this_property": ["Our DFT code, r²SCAN single point with density of states (9 atoms, 324 k-points, 1,936-point k-mesh for the density of states): 83 s on 4 vCPUs (AMD EPYC)."]}}